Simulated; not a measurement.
{"formula": "V12FeAl3", "space_group": "Pmmm", "property": "a calculation that gave no result", "of": {"calculation": "the spins' linear response", "settings": {"transition": "Curie", "functional": "r2SCAN"}}, "method": {"name": "the spins' linear response, for the crystal as relaxed in r²SCAN", "program": "dft"}, "notes": ["The remaining notes are on the crystal's structure and ground state.", "r²SCAN puts the magnetic metals Cr, Fe and Co too low in energy beside many of their compounds, so one that has been made can seem unstable, most of all where that element is among its competing phases.", "r²SCAN can give a metal moments that are too large, or that the real one lacks, and can choose the wrong order."], "structure": {"cell": {"a": 4.752, "b": 4.724, "c": 9.522}, "sites": [["V", "2m", 0, 0.2567, 0], ["V", "2n", 0, 0.2444, 0.5], ["V", "2s", 0.5, 0, 0.1162], ["V", "2s", 0.5, 0, 0.3685], ["V", "4x", 0.2582, 0.5, 0.2428], ["Fe", "1f", 0.5, 0.5, 0], ["Al", "1h", 0.5, 0.5, 0.5], ["Al", "2q", 0, 0, 0.2491]], "relaxed_in": "r²SCAN", "starting_structure": "a calculated one from the Alexandria database"}, "ground_state": {"method": "r²SCAN", "program": "dft", "energy_above_hull_meV_per_atom": 75, "magnetic_order": "ferrimagnetic"}, "notes_on_the_results": {"notes": ["The calculation in r²SCAN gave no ordering temperature. The response couldn't be completed, as happens where a moment dies on the finer mesh or the state is unstable, so there are no values."]}, "run_times": {"this_calculation": ["r²SCAN single point (16 atoms, 64 k-points, spin-polarised, light settings): 13 s on 4 vCPUs (AMD EPYC).", "r²SCAN single point with exchange couplings, stopped by an error (16 atoms, 432 k-points, spin-polarised): 28 min on 16 vCPUs (AMD EPYC).", "Together these used 7.6 vCPU-hours."]}}